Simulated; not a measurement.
{"title": "Si dissolved in ε-TaN", "series": ["Guests in ε-TaN, between the sites", "Guests in ε-TaN, on the N site", "Guests in ε-TaN, on the Ta site", "Si in conducting nitrides, between the sites", "Si in conducting nitrides, on a metal's site", "Si in conducting nitrides, on a non-metal's site"], "method": "Plane-wave PAW DFT in our DFT code, in a neutral periodic cell of the ideal crystal, of fixed size, at 0 K, with no zero-point energy or spin–orbit coupling. The learned potentials PET-MAD-S 1.6 and PET-OMat-S 1.0 proposed starting structures, and give none of the values. r²SCAN relaxed them with quicker settings: a 2×2×2 k-mesh, a smearing of 0.2 eV, coarser grids, larger cores for a host's late metals, and plane waves that fade out around 390 eV. r²SCAN's energies are single points at those structures, on a 5×4×4 mesh (interpolated from a coarser one) with that cutoff at 510 eV and a search for lower electronic and magnetic states, and are extrapolated from a smearing of 0.1 eV to none. PBEsol, RPBE and optB86b-vdW gave single points on the coarse mesh, with spin only where r²SCAN has moments and with those structures stretched to each one's own lattice, and take r²SCAN's correction for the mesh. Tantalum has 13 valence electrons.", "definitions": "A solution energy is that of putting one guest atom in the crystal, and is positive where that costs energy. The guest comes from diamond-cubic Si. A removed host atom goes to a reservoir at either of two limits. Each is where the host meets that pure element (body-centred cubic Ta; N₂ gas) or, if that comes first, where the other element's vacancies cost nothing. Each method has its own limits, which are named as in r²SCAN. These are outer bounds, which ignore antisites, the host's other compounds and any that the guest would form. A relaxation volume is by how much the defect would swell the crystal at a fixed shape (which the bulk modulus also assumes), from the cell's pressure. The strain energy is roughly what that swelling would take off the solution energy, and hasn't been taken off. A route's highest saddle includes the making of any vacancy, and so is its activation energy in equilibrium, along its easiest direction. Routes and sites that aren't listed aren't compared, and may be lower.", "known_errors": "These solution energies haven't been checked against measurements. Interstitials' barriers in compounds haven't been checked against measurements. In compounds, activation energies were on average 51% off the measured ones, and 9 of 10 were too high. That misses our mark for the values. In tests, a final mesh 1.6 times as dense moved 9 solution energies by 0.03 eV on average (0.9% of their size, and 0.06 eV at most). Cells of twice the size moved 15 solution energies by 0.05 eV on average (1.4% of their size, and 0.19 eV at most). VASP in our DFT code's place moved 9 solution energies by 0.01 eV on average (0.3% of their size, and 0.03 eV at most).", "doubts": ["Some of these results are doubtful; see the notes after them."], "host": {"name": "ε-TaN", "structure": "the hexagonal ε phase", "space_group": "P-62m (189)", "r²SCAN lattice constants, Å": [5.201, 5.201, 2.909], "r²SCAN bulk modulus, GPa": 324, "supercell": "270 sites, at least 14.55 Å from their images", "formation energy, eV per atom": {"r²SCAN": -1.35, "PBEsol": -1.34, "RPBE": -0.98, "optB86b-vdW": -1.34}, "r²SCAN mean Bader charges, e": {"Ta": 1.72, "N": -1.72}, "r²SCAN chemical potentials, in eV from the pure elements'": {"Ta-rich": {"Ta": 0.0, "N": -2.7}, "N-rich": {"Ta": -2.7, "N": 0.0}}}, "sites": {"on the Ta site": {"solution energy, eV": {"against pure Ta": {"r²SCAN": 2.92, "PBEsol": 2.54, "RPBE": 2.63, "optB86b-vdW": 2.65}, "Ta-rich": {"r²SCAN": 2.92, "PBEsol": 2.54, "RPBE": 2.63, "optB86b-vdW": 2.65}, "N-rich": {"r²SCAN": 0.22, "PBEsol": -0.14, "RPBE": 0.66, "optB86b-vdW": -0.03}}, "agreement": "r²SCAN, PBEsol, RPBE and optB86b-vdW put its value against pure Ta from 2.54 to 2.92 eV, a spread of 13% of r²SCAN's value.", "in r²SCAN": {"guest's nearest atoms' distances, Å": {"N": [1.84, 1.84, 1.84]}, "guest's Bader charge, e": 1.92, "guest's Bader volume, Å³": 7.8, "guest's moment, μB": 0.0, "relaxation volume, Å³": -3.0, "those distances in the perfect crystal, Å": {"N": [2.04, 2.04, 2.04]}, "guest's distance from the site, Å": 0.44, "largest move of a host atom, Å": 0.26, "strain energy of the fixed cell, eV": 0.0, "atoms around the guest (x y z from it, Å)": "N -0.89 -1.55 -0.45; N 1.78 0.00 -0.45; N -0.89 1.55 -0.45; Ta 0.00 0.00 2.54; Ta -2.59 -1.49 1.02; Ta -2.59 1.49 1.02; Ta 2.58 1.50 1.02; Ta 2.58 -1.50 1.02; Ta 0.01 -2.99 1.02; Ta 0.01 2.99 1.02; N -3.16 0.00 -0.44; N 1.58 -2.73 -0.44; N 1.58 2.73 -0.44; N -1.02 -1.77 2.48; N -1.02 1.77 2.48; N 2.04 0.00 2.48; Ta 0.00 0.00 -3.43", "each Wyckoff site's energy over the lowest, with the quicker settings, eV": [["1a", 0.0], ["2d", 1.82]]}}, "on the N site": {"solution energy, eV": {"against pure N": {"r²SCAN": 6.59, "PBEsol": 6.45, "RPBE": 5.57, "optB86b-vdW": 6.43}, "Ta-rich": {"r²SCAN": 3.89, "PBEsol": 3.76, "RPBE": 3.6, "optB86b-vdW": 3.75}, "N-rich": {"r²SCAN": 6.59, "PBEsol": 6.45, "RPBE": 5.57, "optB86b-vdW": 6.43}}, "agreement": "r²SCAN, PBEsol, RPBE and optB86b-vdW put its value against pure N from 5.57 to 6.59 eV, a spread of 15% of r²SCAN's value.", "in r²SCAN": {"guest's nearest atoms' distances, Å": {"Ta": [2.26, 2.35, 2.35, 2.35, 2.35], "N": [2.83, 2.84, 2.94, 2.94, 2.94, 2.94]}, "guest's Bader charge, e": -0.41, "guest's Bader volume, Å³": 13.4, "guest's moment, μB": 0.0, "relaxation volume, Å³": 13.3, "those distances in the perfect crystal, Å": {"Ta": [2.04, 2.16, 2.16, 2.16, 2.16]}, "guest's distance from the site, Å": 0.13, "largest move of a host atom, Å": 0.35, "strain energy of the fixed cell, eV": 0.06, "atoms around the guest (x y z from it, Å)": "Ta 1.13 -1.96 0.00; Ta 1.04 1.47 -1.51; Ta 1.04 1.47 1.51; Ta -1.79 -0.17 -1.51; Ta -1.79 -0.17 1.51; N 2.60 1.13 0.00; N -2.28 -1.69 0.00; N 0.42 2.91 0.00; N -0.08 0.13 -2.94; N -0.08 0.13 2.94; N -2.73 1.08 0.00; Ta -1.63 2.81 0.00; Ta 0.95 -1.65 -2.89; Ta 0.95 -1.65 2.89"}}, "added, as an interstitial": {"solution energy, eV": {"r²SCAN": 6.65, "PBEsol": 6.39, "RPBE": 6.16, "optB86b-vdW": 6.35}, "agreement": "r²SCAN, PBEsol, RPBE and optB86b-vdW put it from 6.16 to 6.65 eV, a spread of 7% of r²SCAN's value.", "in r²SCAN": {"form": "The guest is on a site of N, 0.21 Å from its centre. An atom of N lies off the sites, 1.97 Å from the guest.", "guest's nearest atoms' distances, Å": {"N": [1.97], "Ta": [2.27, 2.34, 2.36, 2.38, 2.41]}, "guest's Bader charge, e": 0.03, "guest's Bader volume, Å³": 11.9, "guest's moment, μB": 0.0, "relaxation volume, Å³": 17.8, "atoms around the guest (x y z from it, Å)": "N -0.31 1.50 -1.24; Ta 1.18 1.93 0.18; Ta -1.85 0.07 -1.44; Ta 1.04 -1.55 -1.45; Ta -1.78 0.11 1.57; Ta 1.03 -1.51 1.56; N -2.34 1.61 0.13; N 2.60 -1.19 0.08; N -0.05 -0.27 -2.92; N -2.75 -1.16 0.08; N 0.42 -2.97 0.07; N -0.07 -0.19 3.00; Ta -1.63 -2.89 0.07; Ta 0.96 1.56 -2.84", "strain energy of the fixed cell, eV": 0.1}}}, "compared": {"Ta-rich": {"lowest of these sites": {"r²SCAN": "Ta site", "PBEsol": "Ta site", "RPBE": "Ta site", "optB86b-vdW": "Ta site"}, "each route's highest saddle over the guest on its lowest site, eV": {"as an interstitial": {"r²SCAN": 7.15, "PBEsol": 6.95, "RPBE": 6.8, "optB86b-vdW": 6.91}, "by Ta vacancies": {"r²SCAN": 6.76, "PBEsol": 6.79, "RPBE": 5.92, "optB86b-vdW": 6.66}}, "lowest of these routes": {"r²SCAN": "by Ta vacancies", "PBEsol": "by Ta vacancies", "RPBE": "by Ta vacancies", "optB86b-vdW": "by Ta vacancies"}}, "N-rich": {"lowest of these sites": {"r²SCAN": "Ta site", "PBEsol": "Ta site", "RPBE": "Ta site", "optB86b-vdW": "Ta site"}, "each route's highest saddle over the guest on its lowest site, eV": {"as an interstitial": {"r²SCAN": 9.85, "PBEsol": 9.64, "RPBE": 8.77, "optB86b-vdW": 9.59}, "by Ta vacancies": {"r²SCAN": 4.06, "PBEsol": 4.11, "RPBE": 3.96, "optB86b-vdW": 3.97}}, "lowest of these routes": {"r²SCAN": "by Ta vacancies", "PBEsol": "by Ta vacancies", "RPBE": "by Ta vacancies", "optB86b-vdW": "by Ta vacancies"}}}, "notes_on_the_results": {"doubts": ["The route as an interstitial has doubts, which its own record lists.", "The route by Ta vacancies has doubts, which its own record lists."]}, "run_times": ["r²SCAN relaxation of the perfect supercell, in our DFT code (270 atoms): 568 s on 16 vCPUs (AMD EPYC).", "r²SCAN single points at the full cutoff, on the fine mesh with a search for lower electronic states, and on the coarse mesh, in our DFT code, 3 runs (270 atoms): 63 to 85 s each on one H200.", "single points in PBEsol, RPBE, optB86b-vdW, in our DFT code, 3 runs (270 atoms): 1,193 to 1,518 s each on 8 vCPUs (AMD EPYC).", "relaxations of a reference crystal or molecule in each functional, in our DFT code, 8 runs (1 to 8 atoms): 5 to 84 s each on 8 vCPUs (AMD EPYC, Intel Xeon).", "a search for single sites' forms with the learned potential PET-OMat-S 1.0, which only proposes structures, 2 runs (270 atoms): 297 to 841 s each on 4 vCPUs (AMD EPYC).", "r²SCAN relaxations of one site, in our DFT code, 2 runs (270 atoms): 695 to 1,884 s each on 8 vCPUs (AMD EPYC).", "a search for forms and paths with the learned potential PET-OMat-S 1.0, which only proposes structures (271 atoms): 4,232 s on 8 vCPUs (AMD EPYC).", "a stretch of the search for the lowest path, which is many r²SCAN relaxations and elastic bands, in our DFT code, 17 runs (271 atoms): 2,896 to 11,831 s each on 16 vCPUs (AMD EPYC, Intel Xeon).", "a stretch of the search for the lowest path, which is many r²SCAN relaxations and elastic bands, in our DFT code, 2 runs (271 atoms): 941 to 2,611 s each on one H100.", "a search for forms and paths with the learned potential PET-MAD-S 1.6, which only proposes structures (271 atoms): 9,934 s on 16 vCPUs (AMD EPYC).", "r²SCAN single points at the full cutoff, on the fine mesh with a search for lower electronic states, and on the coarse mesh, in our DFT code, 5 runs (271 atoms): 78 to 98 s each on one H100.", "single points in PBEsol, RPBE, optB86b-vdW, in our DFT code (271 atoms): 85 s on one H100.", "single points in HSE06, in our DFT code (271 atoms): 228 s on one H100."]}